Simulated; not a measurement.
{"formula": "ZnInGeAs3", "space_group": "Cm", "property": "point defect", "of": {"defect": "Zn on In's site"}, "method": {"name": "HSE06 supercell at one k-point, with the atoms held where r²SCAN+rVV10 left them after a search in PBEsol, and corrected for its size", "program": "VASP 6.6.1, with our DFT code for the band gap and the permittivities, and pydefect 0.10.1 for the correction", "known_error": "This sort of defect wasn't checked systematically, but donors' levels deeper than 0.1 eV were 0.3 eV from measured ones on average, and anion vacancies' 0.5 eV; those tests had no host whose gap r²SCAN closes."}, "notes": ["Charges from +1 to −1 were calculated, in a supercell of 48 atoms whose images lie 10.0 Å apart. There, at one mean-value k-point, away from Γ, VASP relaxed eight defect structures with PBEsol, and then, with r²SCAN+rVV10, the best at each charge that the defect held. A relaxation stops, often at its first step in the second functional, once it is predicted to gain under 4 meV more in the first or 8 meV in the second, and that gain is counted. One that runs out of steps may have up to 50 meV left. The size correction (after Kumagai and Oba) uses a static permittivity of 14.4 to 15.1 by axis, from our DFT code's perturbation theory with r²SCAN. That functional gives this crystal next to no gap, so the permittivity is a rough one, from a coarse k-mesh that avoids the points of high symmetry.", "A shallow level's depth isn't the hybrid's own, since the model takes its mass and permittivity from the study in r²SCAN."], "caution": "Some of these results are doubtful; see the notes after them.", "structure": {"cell": {"a": 13.531, "b": 4.082, "c": 5.804, "beta": 115.29}, "sites": [["Zn", "2a", 0, 0, 0], ["In", "2a", 0.3321, 0, 0.3172], ["Ge", "2a", 0.662, 0, 0.6373], ["As", "2a", 0.1545, 0, 0.8793], ["As", "2a", 0.5065, 0, 0.229], ["As", "2a", 0.8328, 0, 0.5982]], "relaxed_in": "r²SCAN+rVV10", "starting_structure": "a calculated one from the Alexandria database"}, "values": {"host_band_gap_eV": 0.3, "stable_charges": [0, -1], "transition_levels": [{"charges": "0/-1", "above_valence_band_eV": 0.05, "below_conduction_band_eV": 0.26, "kind": "shallow acceptor"}]}, "ground_state": {"method": "r²SCAN+rVV10", "program": "our DFT code", "energy_above_hull_meV_per_atom": 26, "magnetic_order": "none"}, "notes_on_the_results": {"notes": ["VASP then ran HSE06 on two of the defect's structures and on the perfect cell, with the atoms held. Those are the states that were stable in r²SCAN or might become so, and the hybrid hasn't tested any other charge. The valence-band top is the perfect cell's highest level, moved by r²SCAN's step from its k-point to the true top, and the gap of 0.3 eV is HSE06's by our DFT code.", "As the Fermi level rises through the gap, the defect's charge goes from 0 to −1. (0/−1) is shallow: no deeper state of its hole was found, and a hydrogen-like model with a calculated band mass of 0.72 free-electron masses binds it by roughly 0.046 eV. No positive state was found to be stable in the gap.", "Counting from the valence-band top, the study from r²SCAN+rVV10's energies, in the same gap, has (0/−1) shallow, about 0.046 eV from the valence-band top by a hydrogen-like model.", "At a charge of −1, it has 4 As at 2.45 to 2.48 Å, where In had 4 As at 2.61 to 2.65 Å.", "With so narrow a gap in r²SCAN the bands are far from parabolic, so the band mass is rough, and so is a shallow level's depth. Only the nearest neighbours are listed, so longer bonds may be left out.", "In r²SCAN+rVV10 the crystal's bands meet or nearly do, so its step to the valence-band top is rough.", "The remaining notes are on the crystal's structure and ground state.", "The ground state's bands, in r²SCAN+rVV10, touch or overlap only slightly, and that functional can close a real gap."]}, "run_times": {"this_property": ["Our DFT code, r²SCAN single point, 2 runs (6 atoms): 9 s (64 k-points) and 33 s (576 k-points) on 4 vCPUs.", "Our DFT code, r²SCAN single point with band energies, 2 runs (6 atoms, 320 k-points): 16 s (bands at 414 k-points) and 26 s (bands at 1,353 k-points) on 16 vCPUs (AMD EPYC).", "Our DFT code, r²SCAN single point with band energies, 2 runs (6 atoms): 9 s (135 k-points, bands at 4 k-points) and 12 s (320 k-points, bands at 15 k-points) on 4 vCPUs (AMD EPYC).", "Our DFT code, HSE06 single point with band energies, 4 runs (6 atoms, 135 k-points): from 96 s (bands at 4 k-points) to 2.7 min (bands at 6 k-points) on 16 vCPUs (AMD EPYC), summing to 9.1 min.", "Our DFT code, r²SCAN DFPT permittivity and Born charges with their ground state (6 atoms, 72 k-points): 81 s on 16 vCPUs (AMD EPYC).", "Our DFT code, r²SCAN DFPT Γ-point phonons with their ground state (6 atoms, 72 k-points): 6.0 min on 16 vCPUs (AMD EPYC).", "pydefect, finite-size charge corrections, 8 runs: 2 to 3 s each on 4 vCPUs, summing to 17 s.", "Its runs, timed or not, include those on the perfect crystal, and the semilocal search for the defect's structures."]}}